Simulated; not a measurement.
{"formula": "SrHfN2", "space_group": "R-3m", "property": "point defect", "of": {"defect": "O on N's site"}, "method": {"name": "HSE06 supercell at one k-point, with the atoms held where r²SCAN left them after a search in PBEsol, and corrected for its size", "program": "VASP 6.6.1, with our DFT code for the band gap and the permittivities, and pydefect 0.10.1 for the correction", "known_error": "Twenty donors' levels were 0.13 eV from measured ones on average, but the eight deeper than 0.1 eV were 0.3 off and the worst 1.2."}, "notes": ["Charges from +1 to −1 were calculated, in a supercell of 64 atoms whose images lie 9.7 Å apart. There, at one mean-value k-point, away from Γ, VASP relaxed ten defect structures with PBEsol, and then, with r²SCAN, the best at each charge that the defect held. A relaxation stops, often at its first step in the second functional, once it is predicted to gain under 4 meV more in the first or 8 meV in the second, and that gain is counted. One that runs out of steps may have up to 50 meV left. The size correction (after Kumagai and Oba) uses a static permittivity of 39 to 143 by axis.", "Only the nearest neighbours are listed, so longer bonds may be left out.", "A shallow level's depth isn't the hybrid's own, since the model takes its mass and permittivity from the study in r²SCAN.", "The remaining notes are on the crystal's structure and ground state.", "A real form can lie above another if it is made at high pressure or temperature. DFT can also misrank two forms, as r²SCAN puts rutile above anatase, and hcp Co above bcc."], "caution": "Some of these results are doubtful; see the notes after them.", "structure": {"cell": {"a": 3.341, "c": 17.712}, "sites": [["Sr", "3a", 0, 0, 0], ["Hf", "3b", 0, 0, 0.5], ["N", "6c", 0, 0, 0.2328]], "relaxed_in": "r²SCAN", "starting_structure": "a calculated one from the Materials Project"}, "values": {"host_band_gap_eV": 1.19, "stable_charges": [1, 0], "transition_levels": [{"charges": "+1/0", "above_valence_band_eV": 1.19, "below_conduction_band_eV": 0.0, "kind": "shallow donor"}]}, "ground_state": {"method": "r²SCAN", "program": "our DFT code", "energy_above_hull_meV_per_atom": 17, "magnetic_order": "none"}, "notes_on_the_results": {"notes": ["VASP then ran HSE06 on two of the defect's structures and on the perfect cell, with the atoms held. Those are the states that were stable in r²SCAN or might become so, and the hybrid hasn't tested any other charge. The valence-band top is the perfect cell's highest level, moved by r²SCAN's step from its k-point to the true top, and the gap of 1.2 eV is HSE06's by our DFT code. These values leave out spin–orbit coupling, which narrows the ground state's gap by 0.04 eV.", "As the Fermi level rises through the gap, the defect's charge goes from +1 to 0. (+1/0) is shallow: no deeper state of its electron was found, and a hydrogen-like model with a calculated band mass of 0.29 free-electron masses binds it by under 0.01 eV. No negative state was found to be stable in the gap.", "Counting from the valence-band top, the study from r²SCAN's energies, in the same gap, has (+1/0) shallow, under 0.01 eV from the conduction-band bottom by a hydrogen-like model.", "At a charge of +1, it has 3 Hf at 2.37 Å and 3 Sr at 2.59 Å, where N had 3 Hf at 2.26 Å and 3 Sr at 2.63 Å.", "In HSE06 some of the charge is in a band at a charge of 0, so that state is left out.", "At a charge of −1 the extra electrons spread widely from each of the search's usual starting structures that settled in PBEsol, whose conduction band lies too low. So four distorted starting structures were relaxed again at a k-point where that band lies 1.23 eV higher. None gave a settled structure with those electrons localised in the gap. A DX centre isn't ruled out.", "These further numbers aren't settled. A state at a charge of 0 isn't counted, since some of the charge is in a band. If it is counted, then by HSE06's own states, at +1 and 0, (+1/0) lies 0.61 eV inside the conduction band. The energy of so spread an electron depends on the cell. At its one k-point, the perfect crystal's lowest empty level lies 0.82 eV above the conduction-band bottom, and the electron gains up to 0.14 eV by exchange with itself.", "The remaining notes are on the crystal's structure and ground state.", "The crystal lies 17 meV per atom above another structure of this formula, one from the Materials Project in space group P4/nmm.", "At its size, the gap in r²SCAN is typically 20 to 40% too narrow, by our tests, and can be under half the real one."]}, "run_times": {"this_property": ["Our DFT code, r²SCAN single point (4 atoms, 196 k-points): 7 s on 4 vCPUs (Intel Xeon).", "Our DFT code, HSE06 single point (4 atoms, 256 k-points): 21 s on 16 vCPUs (AMD EPYC).", "Our DFT code, r²SCAN single point with band energies (4 atoms, 432 k-points, bands at 4 k-points): 10 s on 4 vCPUs (Intel Xeon).", "Our DFT code, r²SCAN DFPT Γ-point phonons, permittivity and Born charges with their ground state (4 atoms, 400 k-points, 1,350-point k-mesh for the density and further k-points of its own for the field's response): 3.5 min on 4 vCPUs (AMD EPYC).", "pydefect, finite-size charge corrections, 10 runs: 2 to 3 s each on 4 vCPUs, summing to 21 s.", "Its runs, timed or not, include those on the perfect crystal, and the semilocal search for the defect's structures."]}}